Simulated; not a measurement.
{"step": "BH2F* → BHF* + H*", "face": "Pt(111)", "about": "Part of a network of reactions for the thermal atomic layer deposition of Pt on itself. The slab was cut from the crystal at rev-vdW-DF2's lattice (a = 3.954 Å), and is 6.8 Å thick, with its lowest 50% of atoms held. In rev-vdW-DF2's tests of this slab with Cl, CO and an adatom, a finer k-mesh than the energies' moved an energy of adsorption by up to 0.02 eV (1.5%), a wider cell (where the site was the same) by 0.03 eV (1.7%), and more held layers by 0.04 eV (2.7%), where the percentages are of those energies' mean size.", "method": "Plane-wave PAW DFT in our DFT code. rev-vdW-DF2 made the structures and vibrations, from starts that learned potentials proposed, and r²SCAN+rVV10, optB88-vdW and RPBE are single points on those structures. optB88-vdW is close kin to rev-vdW-DF2, so their agreement shows little, and RPBE has no dispersion, so it binds large fragments too weakly. A star marks what is adsorbed. Each fragment is alone in its cell on a clean face, where a film that grows is crowded and rough. Energies are electronic, with no zero-point energy unless they say so. The slab is Pt76, with its lowest 38 atoms held, in a cell of 1.29 nm² by 25 Å, with a dipole correction. Its k-mesh is 2×2 shifted for structures and 3×3 shifted for energies, which are extrapolated from a Gaussian smearing of 0.2 eV. Each energy had a search for lower electronic states. rev-vdW-DF2's also tested for a magnet, and the other methods have spin only where it found one. Wavenumbers are with the slab held still, so by the reduced mass the stretch of a bond to one of its atoms is too low, by up to about half where that atom is much the lighter. Reactants and products are each at their lowest found, and apart, from runs that aren't among those timed here. Free molecules and solids were relaxed in rev-vdW-DF2 too, in cells and meshes of their own, and each method has one cutoff for them and the slab. Atoms count as bonded within 1.22 times the sum of their covalent radii plus 0.1 Å, and hollows of different stacking aren't told apart.", "search": "The learned potential PET-MAD began 18 scans and 40 guesses with the bonds half made, and refined the lowest, which it also tried at 24 other places. Another learned potential climbed from 32 copies of the lowest tops. DFT tried 3 of the lowest paths, and a lower one may exist. Moves between sites and conformers are taken to be faster than the step. One calculator jumped between all these structures, which is the likely cause of any warning on its trajectory's energy.", "known_errors": ["Against 15 barriers of small molecules on Ru, Rh, Ir and NiAl, derived from measurements (three are those of functionals that match molecular beams, one of them RPBE), the mean absolute error was 0.41 eV (46% of the mean size) in rev-vdW-DF2, 0.50 (55%) in r²SCAN+rVV10, 0.35 (39%) in optB88-vdW and 0.16 (18%) in RPBE. On average rev-vdW-DF2 put the 7 from the gas 0.56 eV (77%) too low, the 5 splittings on the surface 0.29 eV (31%) too low and the 3 recombinations 0.28 eV (22%) too high. In rev-vdW-DF2, 29 differences between them of over 0.2 eV (0.87 on average) were 58% off, and 86% had the right sign. So rev-vdW-DF2 missed our pass mark (0.2 eV and 25%, with differences under 50% off and 85% right in sign). RPBE met it. Trends between faces are barely tested. No measured case had a halogen, a precursor or a large ligand, or was on Mo or a silicide.", "A random 162 steps were searched again on PET-MAD alone, about three times as hard and from another seed. In rev-vdW-DF2 its top was over 0.1 eV lower (about 14% of a typical barrier) in 24, and that much higher in 11. Only 10 of the lower ones were converged saddles that lead to the products, and those were at most 0.5 eV lower.", "As a test of the program alone, VASP made r²SCAN+rVV10 single points on the same structures for 1099 steps of smaller fragments without spin. Its barriers differed from our DFT code's by a mean 0.004 eV (0.6% of their mean size), and by at most 0.03."], "outcome": "On the lowest proposed path DFT found no saddle, and its start relaxed straight to the products. The top is no stationary point: DFT relaxed it with its reacting coordinates held where PET-MAD's path was highest, and with springs on any other bond within the adsorbate that was about to part.", "in_rev-vdW-DF2": {"apart": {"BHF*": "B to 1 Pt", "H*": "H to 3 Pt"}, "along_the_path": {"top": {"eV_against_the_top_on_the_structures_mesh": 0.0, "parting_B1–H2_Å": 1.22, "bonded": "B to 2 Pt; H to 1 Pt"}, "after": {"eV_against_the_top_on_the_structures_mesh": -1.93, "parting_B1–H2_Å": 2.44, "bonded": "B to 3 Pt; H to 1 Pt; H to 2 Pt"}}, "at_the_top": {"bonds_to_the_slab_Å": {"B1–Pt(s)": [2.25, 2.33], "H2–Pt(s)": [1.68]}, "own_bonds_Å": {"B1–H2": 1.22, "B1–H3": 1.22, "B1–F4": 1.36}, "bader_charge_e": 0.02, "bader_charges_e": {"B1": 1.73, "H2": -0.4, "H3": -0.5, "F4": -0.81}, "work_function_eV": {"clean": 5.95, "with_it": 6.01}, "d_band_centre_of_the_bonded_atoms_when_clean_eV": -2.18, "largest_move_of_a_slab_atom_Å": 0.19, "wavenumbers_cm-1": "435i 80 103 192 302 383 584 979 1062 1560 2219 2360", "structure_Å": "B1 0.00 0.00 1.94; H2 0.01 -1.21 1.77; H3 -1.09 0.19 2.46; F4 1.09 0.31 2.69; Pt(s) 0.17 -1.28 0.10; Pt(s) -0.16 1.48 0.15"}}, "notes": ["BH2F* has no energy, as it relaxed to BF* + 2 H*.", "Past the top further bonds part, to give BF* + 2 H*, so the path doesn't end at the equation's products, and any backward rate follows only from detailed balance.", "No barrier was sought between the gas and its adsorbed state."], "run_times": ["a search for a fragment's poses with the learned potential PET-MAD (80 atoms): 191 s on 16 vCPUs (AMD EPYC).", "a search for a step's saddles with the learned potential PET-MAD (80 atoms): 1,447 s on 16 vCPUs (Intel Xeon).", "rev-vdW-DF2 search for a saddle and its ends in our DFT code, with the learned potential PET-MAD choosing the steps (80 atoms): 2,254 s on 16 vCPUs (AMD EPYC).", "rev-vdW-DF2 relaxation of a slab in our DFT code (76 atoms): 85 s on 16 vCPUs (Intel Xeon).", "rev-vdW-DF2 single point on a slab in our DFT code, with a search for lower electronic states, 3 runs (76 to 80 atoms): 26 to 655 s each on 16 vCPUs (AMD EPYC).", "r²SCAN+rVV10 single point on a slab in our DFT code, with a search for lower electronic states, 2 runs (76 to 80 atoms): 201 to 244 s each on 16 vCPUs (AMD EPYC).", "optB88-vdW single point on a slab in our DFT code, with a search for lower electronic states, 2 runs (76 to 80 atoms): 106 to 223 s each on 16 vCPUs (AMD EPYC).", "RPBE single point on a slab in our DFT code, with a search for lower electronic states, 2 runs (76 to 80 atoms): 88 to 195 s each on 16 vCPUs (Intel Xeon).", "searches for saddles and their ends with a learned potential, and not DFT (80 atoms): 20 s on one shared H100.", "rev-vdW-DF2 relaxation of a held top in our DFT code, with the learned potential PET-MAD choosing the steps (80 atoms): 131 s on 16 vCPUs (AMD EPYC).", "rev-vdW-DF2 force constants of an adsorbate by finite differences in our DFT code (80 atoms): 472 s on 16 vCPUs (AMD EPYC)."]}